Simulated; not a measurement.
{"formula": "CaZn2N2", "space_group": "P-3m1", "property": "relaxed structure and ground state", "method": {"name": "PBEsol", "program": "dft", "in_general": "The crystal is relaxed with density functional theory in a plane-wave PAW code, using PBEsol, a GGA functional, with spin. DFT starts from a learned potential's guess (PET-MAD or PET-OMat) where that lies near the starting structure, and from the starting structure too where the guess goes far. A few collinear magnetic orders are tried wherever a moment survives, and the relaxation keeps the starting symmetry unless such an order lowers it. All this is at 0 K, for perfectly ordered crystals, without zero-point energy, spin–orbit coupling, a Hubbard U or long-range dispersion forces."}, "values": {"volume_Å3_per_atom": 12.06, "density_g_per_cm3": 5.47, "formation_energy_eV_per_atom": -0.486, "band_gap_eV": 0.78, "least_direct_gap_eV": 0.78, "magnetic_order": "none"}, "structure": {"cell": {"a": 3.423, "c": 5.945}, "sites": [["Ca", "1a", 0, 0, 0], ["Zn", "2d", "1/3", "2/3", 0.361], ["N", "2d", "1/3", "2/3", 0.7401]], "relaxed_in": "PBEsol", "starting_structure": "a calculated one from the Materials Project", "before_relaxation": {"space_group": "P-3m1", "cell": {"a": 3.446, "c": 5.99}, "sites": [["Ca", "1a", 0, 0, 0], ["Zn", "2d", "1/3", "2/3", 0.362], ["N", "2d", "1/3", "2/3", 0.7384]]}}, "notes_on_the_results": {"notes": ["Relaxed CaZn₂N₂: space group P-3m1, 5 atoms in the primitive cell, 12.06 Å³ per atom, 5.47 g/cm³", "Neighbours: Ca has 6 N at 2.51 Å and 6 Zn at 2.92 Å [CaN₆ octahedron, angles 86 to 94°]. Zn has 4 N (3 at 2.07 and 1 at 2.25 Å), 3 Zn at 2.58 Å and 3 Ca at 2.92 Å [ZnN₄ tetrahedron]. N has 4 Zn (3 at 2.07 and 1 at 2.25 Å) and 3 Ca at 2.51 Å. The shortest Ca–Ca distance is 3.42 Å.", "Formation energy: −0.486 eV per atom, from fcc Ca (space group Fm-3m), hcp Zn (space group P6_3/mmc) and N₂ molecules.", "Magnetism: no moments survive from a start with parallel spins.", "Band gap (PBEsol): 0.78 eV, direct, at Γ."]}, "run_times": {"this_calculation": ["PBEsol single point, 3 runs (5 atoms): from 3 s (196 k-points, spin-polarised) to 4 s (1,152 k-points) on 4 vCPUs (AMD EPYC), summing to 10 s.", "PBEsol relaxation (5 atoms, 375 k-points, 6 steps): 4 s on 4 vCPUs (AMD EPYC).", "PBEsol single point with band energies, 2 runs (5 atoms, 450 k-points): 2 s (bands at 3 k-points) and 4 s (bands at 238 k-points) on 4 vCPUs (AMD EPYC).", "Together these used 80 vCPU-seconds."]}}